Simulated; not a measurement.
{"formula": "Mg6FeO8", "space_group": "Fm-3m", "property": "dielectric response", "method": {"name": "r²SCAN+U (U = 2.5 eV on Fe) finite displacements for the vibrations and the Born charges, by forces and Berry phases, and HSE06 perturbation theory for the electronic permittivity, at 0 K, in its magnetic order and averaged over that order's domains", "program": "dft", "known_error": "In our tests of this method on magnetic insulators in which HSE06 gave a value, most of them with a U, the electronic permittivity was typically 5% from the measured one (12 crystals, whose mean errors reached 10%), and the static one typically 7% (15, many measured at room temperature, whose mean errors reached 21%)."}, "notes": ["Perturbation theory here doesn't take r²SCAN with spin, so the electronic permittivity is HSE06's, on the same structure.", "The indices and the reflectance, at normal incidence, hold well below the gap and above the vibrations, and the polarisability is by Clausius and Mossotti's relation.", "Tensors have x along a and y in the plane of a and b, and a Born tensor is that of the atom at its site's listed position, with a row for each direction of the field. An element's sites are numbered in the structure's order.", "The listed frequencies are harmonic, at Γ and transverse, with each degenerate set given once. Stability away from Γ wasn't calculated.", "The remaining notes are on the crystal's structure and ground state.", "In our tests on oxides, the gap in r²SCAN with a U missed measured ones by 0.5 eV on average, and was about as often too wide as too narrow.", "r²SCAN+U can choose the wrong magnetic order, or give one to a crystal that really has none."], "values": {"static_permittivity": 8.62, "electronic_permittivity": 3.42, "ionic_permittivity": 5.2, "refractive_index": 1.85, "principal_refractive_indices": [1.85, 1.85, 1.85], "birefringence": 0.0, "reflectance_below_the_gap": 0.089, "electronic_polarisability_Å3_per_formula_unit": 15.5, "static_permittivity_tensor": [[8.62, 0, 0], [0, 8.62, 0], [0, 0, 8.62]], "electronic_permittivity_tensor": [[3.42, 0, 0], [0, 3.42, 0], [0, 0, 3.42]], "born_charges_e": [{"site": "Mg", "mean": 1.96, "tensor": [[2.02, 0, 0], [0, 1.93, 0.89], [0, 0.89, 1.93]]}, {"site": "Fe", "mean": 2.55}, {"site": "O1", "mean": -1.9}, {"site": "O2", "mean": -1.76, "tensor": [[-2.28, 0, 0], [0, -1.49, 0], [0, 0, -1.49]]}], "infrared_active_frequencies_cm-1": [273, 377, 432, 449, 558, 589], "permittivity_that_each_adds": [0.46, 0.78, 2.17, 1.4, 0.0, 0.38], "other_optical_frequencies_cm-1": [224, 296, 301, 376, 388, 412, 482, 566, 587, 603], "highest_polar_longitudinal_frequency_cm-1": 711}, "structure": {"cell": {"a": 8.35}, "sites": [["Mg", "24d", 0, 0.25, 0.25], ["Fe", "4a", 0, 0, 0], ["O", "8c", 0.25, 0.25, 0.25], ["O", "24e", 0.2282, 0, 0]], "relaxed_in": "r²SCAN+U (U = 2.5 eV on Fe)", "starting_structure": "a calculated one, made by putting other elements into a structure from the Materials Project or the Crystallography Open Database and relaxing it with the learned potential PET-OMat"}, "ground_state": {"method": "r²SCAN+U", "program": "dft", "energy_above_hull_meV_per_atom": 19, "magnetic_order": "antiferromagnetic"}, "notes_on_the_results": {"notes": ["Of the 5.20 that the ions add to the mean permittivity, 2.17 comes from the vibration at 432 cm⁻¹ (kinetic energy 81% Mg and 19% O), 1.40 from that at 449 cm⁻¹ (69% O and 29% Mg) and 0.78 from that at 377 cm⁻¹ (82% Mg and 17% O). The lowest vibration that adds 0.1 or more is at 273 cm⁻¹ (42% Fe, 42% Mg and 16% O), and adds 0.46. The polar vibrations' mean frequency, weighted by what each adds and taken over inverse squares, is 407 cm⁻¹.", "The lowest optical vibration's kinetic energy is 95% Mg, and the highest one's 100% O.", "The structure's symmetry forbids piezoelectricity.", "For comparison, the crystal was relaxed again and calculated wholly in PBEsol, with a U of 3.5 eV on Fe. Its volume there is 0.5% larger. Its gap on the k-mesh is then 1.84 eV. That gives a mean electronic permittivity of 3.79 and a static one of 9.22, with the lowest vibration at 217 cm⁻¹. That relaxation, and any run in PBEsol with phonons or Berry phases, count in this record's times, but not in its values."]}, "run_times": {"this_property": ["r²SCAN+U finite-difference Γ-point phonons with their ground state (30 atoms, 72 k-points, spin-polarised): 20 min on 16 vCPUs (AMD EPYC).", "r²SCAN+U single point with Berry-phase polarisation, 27 runs (30 atoms, 100 k-points, spin-polarised): 13 to 65 s each on 16 vCPUs (AMD EPYC), summing to 21 min.", "HSE06 single point (30 atoms, 18 k-points, spin-polarised): 5.5 min on 16 vCPUs (AMD EPYC).", "HSE06 DFPT permittivity and Born charges with their ground state (30 atoms, 18 k-points, further k-points of its own for the field's response, spin-polarised): 5.3 min on 32 vCPUs (Intel Xeon).", "PBEsol+U single point, 2 runs (30 atoms, 32 k-points, spin-polarised): 14 to 24 s each on 4 vCPUs (AMD EPYC).", "PBEsol+U search for the lowest filling of the orbitals (30 atoms, 8 k-points, spin-polarised, light settings): 1.7 min on 4 vCPUs (AMD EPYC).", "PBEsol+U relaxation, 2 runs (30 atoms, spin-polarised): 16 s (32 k-points, 6 steps) and 20 s (150 k-points, 2 steps) on 16 vCPUs (AMD EPYC).", "PBEsol+U single point with band energies, 2 runs (30 atoms, 150 k-points, spin-polarised): 24 s (bands at 5 k-points) and 31 s (bands at 79 k-points) on 16 vCPUs (AMD EPYC).", "PBEsol+U DFPT Γ-point phonons, permittivity and Born charges with their ground state (30 atoms, 72 k-points, 288-point k-mesh for the field's response in a reduced basis, spin-polarised): 83 min on 16 vCPUs (AMD EPYC).", "Together these used 38 vCPU-hours."]}}